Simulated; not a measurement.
{"material": "amorphous SiO₂/largely crystalline HfO₂ with an oxide layer of 75% Sn and 25% Na", "family": "dipole layers between amorphous silica and largely crystalline hafnia", "design": {"dopant": "Na", "codopant": "Sn", "share": 75}, "added_cations_1e14_per_cm2": {"Na": 1.81, "Sn": 5.44}, "method": "Learned potentials made this structure. NEP89 quenched the two films, and PET-MAD relaxed them, and then, with every mass set to 25 u, melted the middle of the stack at 5000 K, held it at 3200 K for 4.5 ps, cooled it to 1400 K in 9 ps and then to 100 K, and relaxed it. r²SCAN at 500 eV (PAW, Γ point, dipole correction) then relaxed it for up to 12 steps, towards 0.12 eV/Å. Atoms tagged 0 stayed where the potentials put them, and those tagged 2 moved as one body. The undoped stacks' and crystalline oxides' values were calculated beforehand in the DFT code, with the same PAW files. A threshold shift is the vacuum step of a blank, which is the same stack with a layer of HfO₂, less this stack's.", "check_against_measurements": "This method missed its check: for six elements, differences between mean shifts were 0.32 V off, where 0.25 was allowed and predicting no change gives 0.44. That supports a large change's direction, and not its size. The other quantities are unchecked. No measured shift was compared for Na. No measured shift was compared for Sn.", "limits": "There is no silicon channel, gate metal or fixed charge, and the layer was put at the interface by hand. The potentials have no explicit long-range electrostatics. PET-MAD's energies favour large dipoles more than r²SCAN's do, so it probably exaggerates differences between layers. The slab's free faces can set its gap. The melt's height is fixed by an assumed volume for each oxide, which the added thickness mostly repeats.", "note": "This is one small glass. Its step scatters from glass to glass by 0.6 to 1.2 V, depending on the layer, so only the mean of many is a prediction. A state's shares are as the DFT code divides it among the atoms, and another division would give other shares.", "zero_of_the_shifts": "The blank only adds HfO₂ to HfO₂, which should shift nothing, yet its vacuum step lies 0.26 ± 0.05 V from that of the stack with no layer, for an unknown cause. So the zero of these shifts is unsure by about that much, and those from the blank were mostly more negative than the measured ones.", "threshold_shift_of_all_cells_V": {"mean": -0.454, "standard_error": 0.077, "cells": 123, "mean_from_the_stack_with_no_layer": -0.196}, "r2SCAN": {"vacuum_step_hafnia_less_silica_eV": -0.359, "slab_gap_eV": 2.303, "highest_filled_state_shares": {"O": 0.95, "Si": 0.0, "Hf": 0.05, "Sn": 0.0, "Na": 0.0}, "lowest_empty_state_shares": {"O": 0.57, "Si": 0.07, "Hf": 0.02, "Sn": 0.33, "Na": 0.01}, "threshold_shift_V": -1.498, "largest_force_left_eV_per_angstrom": 0.045, "dopants": {"Na": {"effective_coordination_number": 4.78, "oxygen_bond_angstrom": 2.361, "share_of_its_oxygens_on_Si": 0.27, "share_of_its_oxygens_on_Hf": 0.55}, "Sn": {"effective_coordination_number": 4.58, "oxygen_bond_angstrom": 2.014, "share_of_its_oxygens_on_Si": 0.39, "share_of_its_oxygens_on_Hf": 0.48}}, "Si_O_Si_bridges": 43, "oxygens_on_one_Si": 10, "O_O_bonds": 0}, "structure_from_the_learned_potentials": {"cell_angstrom": [10.5, 10.5, 29.0], "elements": "O O Si O Si O O O O O Si Si O O O O O O O Si O O Si O O O O O Si O O O O Si O Si O Si O O Si O O O Si O O O Si O Si Si Si Si Si O O O O O O O O O Si Si Si Si O Si O Si Hf O O O Hf Hf O O O O O O Hf Hf O O O O O O O O O O O O O O O Hf Hf O O Hf Hf O O Hf Hf O O O Hf O O Hf Hf Hf O Hf O O O O O Hf O O Hf Hf O Hf O O O O Hf Hf O O Hf Hf Sn Na O O O O O O O O Sn O Na O O O O Sn Sn Sn Sn", "tags": "000100110111100000111011001101010000010101100100101111111100111110000000112212212121222121111221222222112111122221221122112121122211211112121112111111111111111111111", "positions_angstrom": [[3.497, 2.172, 6.224], [4.709, 10.22, 8.551], [0.591, 2.062, 8.586], [7.454, 2.578, 9.192], [2.102, 1.363, 6.234], [1.678, 7.81, 5.126], [1.035, 2.049, 10.116], [2.878, 2.359, 12.151], [9.574, 1.588, 8.242], [8.77, 0.713, 10.515], [7.254, 4.104, 9.629], [7.19, 7.869, 11.681], [6.123, 4.178, 10.772], [1.025, 2.388, 5.569], [9.637, 4.157, 6.317], [4.038, 8.484, 5.778], [7.383, 0.137, 8.193], [5.687, 0.768, 6.384], [6.743, 9.435, 12.045], [5.22, 5.306, 11.449], [10.212, 6.61, 10.592], [10.448, 8.305, 8.859], [4.581, 0.974, 9.531], [8.603, 4.747, 10.25], [1.365, 6.654, 7.507], [8.922, 6.267, 7.938], [7.968, 7.753, 10.181], [2.217, 7.578, 9.781], [2.509, 8.99, 5.884], [9.774, 9.456, 12.1], [2.26, 10.498, 5.359], [3.253, 0.435, 10.359], [4.19, 7.248, 8.155], [8.236, 1.189, 9.061], [9.948, 6.637, 5.591], [6.011, 10.142, 7.525], [7.526, 5.428, 5.897], [3.821, 7.259, 9.727], [5.747, 3.474, 6.299], [8.383, 1.036, 13.132], [4.978, 2.168, 6.839], [0.381, 6.386, 13.088], [3.562, 2.999, 14.541], [4.911, 2.234, 8.482], [9.001, 5.64, 6.446], [2.476, 2.491, 19.655], [5.216, 6.1, 6.259], [1.629, 1.094, 7.783], [1.326, 2.484, 11.642], [0.963, 3.523, 7.946], [3.423, 9.635, 11.37], [9.273, 7.163, 9.303], [5.748, 0.322, 12.169], [4.183, 2.841, 13.051], [8.011, 7.312, 14.54], [4.056, 5.834, 10.429], [4.515, 4.429, 12.64], [2.061, 9.089, 11.996], [6.573, 4.87, 8.352], [2.074, 9.091, 7.437], [0.242, 1.476, 12.417], [5.768, 0.916, 10.642], [0.928, 4.02, 11.848], [9.375, 0.723, 15.75], [9.405, 0.512, 11.991], [6.244, 4.941, 6.745], [4.938, 7.596, 6.787], [1.471, 7.997, 8.432], [6.199, 8.6, 7.059], [1.042, 6.544, 5.908], [1.518, 5.007, 5.624], [0.704, 3.779, 6.344], [0.799, 6.328, 18.492], [10.167, 2.377, 18.439], [6.356, 6.608, 22.059], [9.856, 4.085, 21.869], [8.566, 1.4, 17.529], [8.106, 5.493, 22.351], [8.102, 9.372, 23.804], [4.502, 3.714, 18.221], [6.356, 4.084, 21.867], [4.534, 1.574, 16.725], [2.856, 6.608, 22.06], [3.917, 5.647, 15.754], [4.605, 5.494, 22.351], [1.104, 0.245, 22.336], [8.109, 6.933, 23.871], [8.244, 0.073, 20.244], [9.855, 1.365, 22.051], [0.881, 7.837, 20.011], [10.25, 7.935, 17.74], [1.572, 9.63, 15.627], [7.318, 2.914, 18.321], [4.603, 9.373, 23.808], [4.606, 6.932, 23.874], [9.882, 10.368, 18.098], [6.353, 9.336, 21.855], [4.604, 4.119, 23.82], [9.856, 6.61, 22.049], [4.603, 1.677, 23.865], [9.856, 9.339, 21.853], [6.356, 8.083, 23.441], [10.244, 9.373, 16.251], [4.963, 8.271, 19.702], [2.856, 9.334, 21.854], [7.81, 4.777, 16.798], [0.511, 3.453, 16.838], [0.91, 10.384, 20.272], [9.824, 5.038, 17.632], [1.104, 5.493, 22.349], [9.856, 8.081, 23.436], [1.106, 4.119, 23.822], [1.105, 1.677, 23.867], [2.73, 7.008, 18.477], [2.856, 8.082, 23.442], [2.854, 1.36, 22.049], [8.327, 5.924, 15.3], [6.49, 9.718, 19.674], [9.855, 2.826, 23.449], [6.355, 2.826, 23.447], [4.994, 0.67, 19.925], [9.743, 9.054, 19.705], [8.104, 4.119, 23.823], [8.694, 3.882, 13.132], [2.854, 4.084, 21.866], [4.628, 5.476, 20.234], [0.559, 3.334, 14.868], [4.604, 0.244, 22.335], [1.1, 6.932, 23.871], [6.355, 1.36, 22.053], [6.344, 6.517, 19.669], [1.311, 1.205, 18.86], [8.105, 1.677, 23.869], [2.834, 8.524, 19.718], [2.662, 10.053, 18.381], [6.84, 0.322, 17.946], [1.194, 5.232, 20.157], [1.104, 9.372, 23.807], [3.151, 10.471, 16.499], [8.105, 0.247, 22.336], [4.354, 8.9, 16.437], [8.84, 3.061, 16.194], [2.968, 4.376, 19.606], [2.855, 2.826, 23.445], [9.716, 5.039, 11.952], [2.028, 4.906, 13.875], [6.309, 3.96, 15.852], [6.451, 7.668, 14.847], [8.191, 7.273, 12.859], [6.032, 6.693, 11.759], [7.876, 5.517, 20.206], [1.752, 1.65, 16.93], [4.348, 8.501, 10.61], [7.773, 8.138, 19.476], [0.482, 7.964, 11.967], [1.92, 4.601, 17.692], [9.084, 3.707, 19.864], [5.457, 1.784, 12.977], [6.366, 6.26, 17.613], [4.346, 10.105, 12.608], [9.074, 8.423, 15.013], [9.366, 2.389, 14.285], [4.416, 3.708, 16.184], [5.531, 1.953, 18.474], [5.127, 7.125, 16.211]]}, "structure_after_r2SCAN": {"cell_angstrom": [10.5, 10.5, 29.0], "elements": "O O Si O Si O O O O O Si Si O O O O O O O Si O O Si O O O O O Si O O O O Si O Si O Si O O Si O O O Si O O O Si O Si Si Si Si Si O O O O O O O O O Si Si Si Si O Si O Si Hf O O O Hf Hf O O O O O O Hf Hf O O O O O O O O O O O O O O O Hf Hf O O Hf Hf O O Hf Hf O O O Hf O O Hf Hf Hf O Hf O O O O O Hf O O Hf Hf O Hf O O O O Hf Hf O O Hf Hf Sn Na O O O O O O O O Sn O Na O O O O Sn Sn Sn Sn", "tags": "000100110111100000111011001101010000010101100100101111111100111110000000112212212121222121111221222222112111122221221122112121122211211112121112111111111111111111111", "positions_angstrom": [[3.497, 2.172, 6.224], [4.709, 10.22, 8.551], [0.591, 2.062, 8.586], [7.463, 2.584, 9.18], [2.102, 1.363, 6.234], [1.678, 7.81, 5.126], [1.044, 2.025, 10.109], [2.877, 2.403, 12.116], [9.574, 1.588, 8.242], [8.776, 0.707, 10.495], [7.279, 4.11, 9.62], [7.212, 7.902, 11.616], [6.153, 4.184, 10.764], [1.025, 2.388, 5.569], [9.637, 4.157, 6.317], [4.038, 8.484, 5.778], [7.383, 0.137, 8.193], [5.687, 0.768, 6.384], [6.769, 9.458, 12.001], [5.259, 5.327, 11.422], [10.196, 6.658, 10.598], [10.448, 8.305, 8.859], [4.591, 0.977, 9.529], [8.626, 4.775, 10.207], [1.365, 6.654, 7.507], [8.922, 6.267, 7.938], [7.951, 7.793, 10.104], [2.214, 7.561, 9.774], [2.509, 8.99, 5.884], [9.809, 9.52, 12.072], [2.26, 10.498, 5.359], [3.269, 0.448, 10.362], [4.19, 7.248, 8.155], [8.236, 1.189, 9.061], [9.948, 6.637, 5.591], [6.011, 10.142, 7.525], [7.526, 5.428, 5.897], [3.818, 7.262, 9.724], [5.747, 3.474, 6.299], [8.348, 1.102, 13.073], [4.978, 2.168, 6.839], [0.432, 6.403, 13.07], [3.597, 3.068, 14.486], [4.911, 2.234, 8.482], [9.001, 5.64, 6.446], [2.68, 2.748, 19.375], [5.216, 6.1, 6.259], [1.629, 1.094, 7.783], [1.323, 2.524, 11.615], [0.963, 3.523, 7.946], [3.432, 9.643, 11.368], [9.271, 7.175, 9.29], [5.774, 0.336, 12.151], [4.198, 2.875, 12.999], [8.122, 7.429, 14.414], [4.085, 5.84, 10.412], [4.533, 4.457, 12.598], [2.069, 9.091, 11.984], [6.573, 4.87, 8.352], [2.074, 9.091, 7.437], [0.225, 1.541, 12.406], [5.788, 0.921, 10.622], [0.929, 4.069, 11.733], [9.43, 0.884, 15.606], [9.397, 0.562, 11.976], [6.244, 4.941, 6.745], [4.938, 7.596, 6.787], [1.471, 7.997, 8.432], [6.199, 8.6, 7.059], [1.042, 6.544, 5.908], [1.518, 5.007, 5.624], [0.704, 3.779, 6.344], [1.002, 6.574, 18.203], [10.36, 2.608, 18.255], [6.556, 6.938, 21.783], [10.056, 4.415, 21.593], [8.723, 1.588, 17.445], [8.306, 5.822, 22.075], [8.302, 9.702, 23.529], [4.702, 3.98, 18.047], [6.556, 4.413, 21.591], [4.656, 1.802, 16.582], [3.056, 6.937, 21.784], [4.066, 5.835, 15.469], [4.806, 5.823, 22.075], [1.304, 0.575, 22.061], [8.309, 7.263, 23.595], [8.438, 0.411, 19.924], [10.055, 1.694, 21.775], [1.076, 8.091, 19.725], [10.377, 8.135, 17.497], [1.664, 9.845, 15.395], [7.472, 3.142, 18.209], [4.803, 9.702, 23.532], [4.806, 7.262, 23.598], [10.102, 10.575, 17.876], [6.553, 9.666, 21.579], [4.804, 4.449, 23.544], [10.056, 6.94, 21.773], [4.804, 2.007, 23.589], [10.056, 9.668, 21.577], [6.557, 8.412, 23.165], [10.359, 9.56, 16.038], [5.138, 8.56, 19.43], [3.056, 9.663, 21.578], [7.911, 4.947, 16.697], [0.642, 3.671, 16.624], [1.148, 10.625, 20.01], [9.985, 5.242, 17.412], [1.305, 5.823, 22.074], [10.056, 8.41, 23.16], [1.306, 4.449, 23.546], [1.305, 2.006, 23.592], [2.922, 7.294, 18.17], [3.056, 8.412, 23.166], [3.055, 1.689, 21.773], [8.442, 6.048, 15.16], [6.659, 9.984, 19.44], [10.056, 3.156, 23.173], [6.555, 3.155, 23.171], [5.142, 0.919, 19.739], [9.927, 9.296, 19.476], [8.304, 4.448, 23.547], [8.654, 3.92, 13.023], [3.054, 4.413, 21.59], [4.797, 5.794, 19.971], [0.578, 3.487, 14.649], [4.804, 0.573, 22.059], [1.301, 7.261, 23.595], [6.555, 1.69, 21.777], [6.517, 6.804, 19.432], [1.518, 1.447, 18.607], [8.305, 2.006, 23.593], [3.006, 8.803, 19.463], [2.851, 10.298, 18.095], [6.948, 0.562, 17.701], [1.395, 5.519, 19.877], [1.304, 9.701, 23.531], [3.269, 10.723, 16.211], [8.305, 0.576, 22.06], [4.452, 9.131, 16.108], [8.928, 3.221, 16.082], [3.159, 4.642, 19.387], [3.055, 3.155, 23.169], [9.73, 5.089, 11.926], [2.16, 5.003, 13.728], [6.425, 4.122, 15.711], [6.573, 7.829, 14.676], [8.285, 7.306, 12.726], [6.07, 6.714, 11.723], [8.07, 5.806, 19.895], [1.878, 1.878, 16.66], [4.342, 8.504, 10.603], [7.956, 8.433, 19.257], [0.464, 8.0, 11.992], [2.109, 4.824, 17.396], [9.273, 3.978, 19.633], [5.455, 1.8, 12.944], [6.476, 6.493, 17.392], [4.377, 10.105, 12.595], [9.211, 8.548, 14.804], [9.376, 2.484, 14.198], [4.519, 3.926, 16.026], [5.672, 2.194, 18.287], [5.199, 7.341, 16.012]]}, "run_times": ["melt and quench of 2 cells with the learned potential PET-MAD, 64 runs (165 atoms): 2,116 to 9,102 s each on 4 vCPUs (AMD EPYC, Intel Xeon).", "r²SCAN relaxation, 128 runs (165 atoms): 138 to 1,027 s each on 16 vCPUs (AMD EPYC, Intel Xeon).", "HSE06 single point, 4 runs (165 atoms): 750 to 912 s each on 16 vCPUs (Intel Xeon)."]}